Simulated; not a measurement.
{"formula": "C6H13NO4", "space_group": "P2/c", "property": "band gap", "method": {"name": "HSE06, without phonons or spin–orbit coupling, but for the values that name the coupling", "program": "dft"}, "notes": ["Coordinates of k are in the reciprocal axes of the conventional cell.", "The remaining notes are on the crystal's structure and ground state.", "Another structure of this formula may hold other molecules, as an isomer does, and then isn't a form of the same compound."], "structure": {"cell": {"a": 8.404, "b": 5.45, "c": 10.916, "beta": 123.72}, "sites": [["C", "4g", 0.0456, 0.1003, 0.3336], ["C", "4g", 0.3533, 0.4105, 0.747], ["C", "4g", 0.407, 0.2721, 0.1159], ["H", "2a", 0, 0, 0], ["H", "4g", 0.2523, 0.4721, 0.252], ["H", "4g", 0.2829, 0.3042, 0.6459], ["H", "4g", 0.3096, 0.1475, 0.1204], ["H", "4g", 0.3291, 0.391, 0.0198], ["H", "4g", 0.4266, 0.2904, 0.8427], ["H", "4g", 0.4809, 0.1721, 0.3844], ["O", "4g", 0.0625, 0.0048, 0.1299], ["O", "4g", 0.2058, 0.1896, 0.417], ["N", "2f", 0.5, 0.4304, 0.25]], "relaxed_in": "r²SCAN+rVV10", "starting_structure": "a measured one from the Crystallography Open Database"}, "values": {"band_gap_eV": 5.46, "gap_type": "indirect", "valence_top_at": "zone-boundary point k = (0, 0.5, 0)", "conduction_bottom_at": "zone-boundary point k = (0.5, 0.5, 0)", "least_direct_gap_eV": 5.49, "least_direct_gap_at": "zone-boundary point k = (0.5, 0.5, 0)", "band_gap_with_spin_orbit_eV": 5.46}, "ground_state": {"method": "r²SCAN+rVV10", "program": "dft", "energy_above_hull_meV_per_atom": 154, "band_gap_eV": 4.15, "magnetic_order": "none"}, "notes_on_the_results": {"notes": ["Spin–orbit coupling doesn't change the gap in r²SCAN on this structure, and so is taken not to change HSE06's.", "The remaining notes are on the crystal's structure and ground state.", "Its volume ends 5% smaller than in the measured structure from which it began. The calculation leaves out thermal and zero-point expansion.", "Another structure of this formula, a measured one (COD 2211746) in space group P2/c too but with its atoms arranged differently, lies 44 meV per atom below the crystal."], "on_the_method": {"known_error": "In our tests on crystals other than halides to which it gave 4 to 6 eV, HSE06 missed 14 measured band gaps by 0.4 eV on average, nearly always too narrow, and 28 edges of absorption by as much, either way."}}, "run_times": {"this_property": ["HSE06 single point with band energies (48 atoms, 18 k-points, bands at 6 k-points): 28 s on 16 vCPUs (AMD EPYC).", "r²SCAN single point, 2 runs (48 atoms): 7 s (32 k-points) and 14 s (100 k-points) on 16 vCPUs.", "r²SCAN single point with band energies, 2 runs (48 atoms, 32 k-points): 8 s (bands at 38 k-points) and 14 s (bands at 79 k-points) on 16 vCPUs (AMD EPYC).", "r²SCAN+SOC single point with band energies (48 atoms, 32 k-points, with a search for the band edges over many further k-points): 20 s on 16 vCPUs (AMD EPYC).", "Together these used 24 vCPU-minutes.", "Of these, the runs added for a study of the band edges with spin–orbit coupling (methods run: r²SCAN, r²SCAN+SOC) used 17 vCPU-minutes.", "A calculation may also rest on runs that weren't added for it."]}}